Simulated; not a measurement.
{"formula": "Y3Bi5O12", "space_group": "I-43m", "property": "dielectric response", "method": {"name": "r²SCAN perturbation theory, at 0 K", "program": "dft", "known_error": "In our tests of r²SCAN on salts of Pb or Bi, without spin–orbit coupling, the static permittivity was typically 17% from the measured one and up to 68% (12 crystals), and no electronic permittivity under 10 was compared with a measurement."}, "notes": ["The indices and the reflectance, at normal incidence, hold well below the gap and above the vibrations, and the polarisability is by Clausius and Mossotti's relation.", "Tensors have x along a and y in the plane of a and b, and a Born tensor is that of the atom at its site's listed position, with a row for each direction of the field. An element's sites are numbered in the structure's order.", "The listed frequencies are harmonic, at Γ and transverse, with each degenerate set given once. Stability away from Γ wasn't calculated.", "The static permittivity is for a cell that keeps its shape, so it leaves out any part from a piezoelectric strain.", "The remaining notes are on the crystal's structure and ground state.", "With spin–orbit coupling a gap in r²SCAN is usually too narrow, so it needn't be nearer the real one than the gap without."], "caution": "The crystal's structure or ground state is in some doubt; see the notes after the results.", "structure": {"cell": {"a": 10.988}, "sites": [["Y", "12d", 0.25, 0.5, 0], ["Bi", "8c", 0.2387, 0.2387, 0.2387], ["Bi", "12e", 0.282, 0, 0], ["O", "24g", 0.1052, 0.1052, 0.3976], ["O", "24g", 0.1379, 0.1379, 0.6541]], "relaxed_in": "r²SCAN", "starting_structure": "a guess, made by putting other elements into another crystal's structure, and relaxing or resizing it with learned potentials"}, "values": {"static_permittivity": 18.2, "electronic_permittivity": 4.86, "ionic_permittivity": 13.3, "refractive_index": 2.2, "principal_refractive_indices": [2.204, 2.204, 2.204], "birefringence": 0.0, "reflectance_below_the_gap": 0.141, "electronic_polarisability_Å3_per_formula_unit": 44.5, "static_permittivity_tensor": [[18.2, 0, 0], [0, 18.2, 0], [0, 0, 18.2]], "electronic_permittivity_tensor": [[4.86, 0, 0], [0, 4.86, 0], [0, 0, 4.86]], "born_charges_e": [{"site": "Y", "mean": 3.93, "tensor": [[4.53, 0, 0], [0, 3.62, -0.14], [0, 0.14, 3.62]]}, {"site": "Bi1", "mean": 3.96, "tensor": [[3.96, -0.8, -0.8], [-0.8, 3.96, -0.8], [-0.8, -0.8, 3.96]]}, {"site": "Bi2", "mean": 3.49, "tensor": [[1.97, 0, 0], [0, 4.25, -0.65], [0, -0.65, 4.25]]}, {"site": "O1", "mean": -2.52, "tensor": [[-2.64, -0.12, -0.37], [-0.12, -2.64, -0.37], [-0.32, -0.32, -2.28]]}, {"site": "O2", "mean": -2.51, "tensor": [[-2.84, -1.18, 0.03], [-1.18, -2.84, 0.03], [-0.52, -0.52, -1.83]]}], "infrared_active_frequencies_cm-1": [62, 79, 98, 127, 151, 171, 200, 223, 252, 293, 317, 346, 413, 520, 535, 595, 640], "permittivity_that_each_adds": [1.68, 0.33, 0.42, 0.01, 1.13, 2.86, 0.28, 1.89, 1.65, 0.11, 0.02, 0.31, 1.89, 0.22, 0.46, 0.01, 0.06], "other_optical_frequencies_cm-1": [55, 75, 88, 91, 100, 115, 119, 123, 126, 147, 198, 218, 236, 241, 241, 250, 264, 292, 301, 347, 353, 430, 453, 455, 509, 529, 554, 577, 597, 616, 634], "highest_polar_longitudinal_frequency_cm-1": 654}, "ground_state": {"method": "r²SCAN", "program": "dft", "energy_above_hull_meV_per_atom": 0, "magnetic_order": "none"}, "notes_on_the_results": {"notes": ["Of the 13.3 that the ions add to the mean permittivity, 2.86 comes from the vibration at 171 cm⁻¹ (kinetic energy 70% Y and 20% O), 1.89 from that at 223 cm⁻¹ (82% O and 14% Bi) and 1.89 from that at 413 cm⁻¹ (93% O). The lowest vibration that adds 0.1 or more is at 62 cm⁻¹ (78% Bi and 12% O), and adds 1.68. The polar vibrations' mean frequency, weighted by what each adds and taken over inverse squares, is 131 cm⁻¹.", "The lowest optical vibration's kinetic energy is 69% Bi, 18% Y and 13% O, and the highest one's 96% O.", "The remaining notes are on the crystal's structure and ground state.", "The ground state's band edges weren't searched for again with spin–orbit coupling, so its gap with that may be too wide.", "Without spin–orbit coupling, a wide gap in r²SCAN of an oxide of Bi is typically within about 10% of the measured edge of absorption."]}, "run_times": {"this_property": ["r²SCAN DFPT Γ-point phonons, permittivity and Born charges with their ground state (40 atoms, 3×3×3 k-mesh, further k-points of its own for the field's response): 2.3 min on 16 vCPUs (AMD EPYC)."]}}